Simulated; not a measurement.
{"formula": "Cu2GaSe3", "space_group": "Cc", "property": "orbital make-up of the electronic states", "method": {"name": "r²SCAN, with Löwdin's projections of the states", "program": "our DFT code", "known_error": "In our tests on 61 crystals, our DFT code and VASP agreed within 0.05 eV on a centre and 1 point on a share nine times in ten, but another choice of orbitals often changes a share by 10 to 60% of itself, and typically moves a centre by 0.1 eV, or by 0.3 for an early metal's d and 0.7 for a metal's p."}, "notes": ["Our DFT code projects the states on free atoms' orbitals, made orthogonal by Löwdin's method, and our own script averages over energy, so counts and shares are approximate.", "A shell's centre is the mean energy of the middle 80% of its filled states, over all its element's atoms, and its marks are the means around their 10% and 90% points. Its count includes its share of the bonds, so a formally empty shell has one too.", "Energies are from the Fermi level, and states are counted down to −12 eV, or −17 for Ga 4s, Ga 4p and Se 4p. A shell may have gaps between its marks, so its centre is a mean and needn't be a level. Weight in a distant band can pull a mark far out, and the centre too.", "Densities of states are of both spins, and are converged to about 5%, except beside narrow peaks and in dips. Those at the Fermi level are averaged over about 0.1 eV, so beside a steep edge they take in its tail.", "The rest of the states lies in shells that aren't named, such as most elements' outer s, or in no orbital, as between the atoms. Most metals' empty p shells aren't projected on, so their neighbours' counts and shares take in part of that weight.", "These states are calculated without spin–orbit coupling, which would split Se 4p."], "values": {"filled_shells": {"Cu 3d": {"electrons_per_atom": 9.7, "centre_eV": -2.2, "lower_mark_eV": -3.7, "upper_mark_eV": -0.9}, "Ga 4s": {"electrons_per_atom": 1.1, "centre_eV": -7.55, "lower_mark_eV": -14.0, "upper_mark_eV": -3.6}, "Ga 4p": {"electrons_per_atom": 1.7, "centre_eV": null, "lower_mark_eV": null, "upper_mark_eV": -1.5}, "Se 4p": {"electrons_per_atom": 4.7, "centre_eV": -3.41, "lower_mark_eV": -5.7, "upper_mark_eV": -0.7}}, "states_at_the_fermi_level_per_eV_per_atom": 0.47, "mean_states_per_eV_per_atom_in_ranges_from_the_fermi_level": {"−1.5 to 0 eV": 0.87, "−0.3 to 0 eV": 0.53, "0 to 0.3 eV": 0.41, "0 to 1.5 eV": 0.11}, "shares_at_the_fermi_level_percent": {"Se 4p": 55, "Cu 3d": 39, "Ga 4p": 2, "the rest": 4}, "states_at_the_fermi_level_per_eV_per_atom_of_its_element": {"Cu 3d": 0.55, "Ga 4s": 0.011, "Ga 4p": 0.045, "Se 4p": 0.52}}, "structure": {"cell": {"a": 6.812, "b": 11.785, "c": 6.746, "beta": 109.51}, "sites": [["Cu", "4a", 0, 0.0832, 0], ["Cu", "4a", 0.0103, 0.2496, 0.5022], ["Ga", "4a", 0.015, 0.4138, 0.0114], ["Se", "4a", 0.3779, 0.0847, 0.1259], ["Se", "4a", 0.3806, 0.2529, 0.6288], ["Se", "4a", 0.3891, 0.4159, 0.1278]], "relaxed_in": "r²SCAN", "starting_structure": "a calculated one from the Open Quantum Materials Database"}, "ground_state": {"method": "r²SCAN", "program": "our DFT code", "energy_above_hull_meV_per_atom": 0, "magnetic_order": "none"}, "notes_on_the_results": {"notes": ["Part of Ga 4p lies far down, among the s bands, which pull its lower mark down to −13.6 eV, and can pull its centre too, which comes out at −6.14 eV, so neither is given as a value.", "Within 1.5 eV of the Fermi level the density of states, per eV and atom and averaged over about 0.1 eV, is highest (1.24) at −1.45 eV. It stays above half of that from −2.38 to −0.28 eV, which reaches beyond those 1.5 eV. Unaveraged, it is under 0.002, as in a gap or a very light band, from about +0.63 to +1.68 eV."]}, "run_times": {"this_property": ["Our DFT code, r²SCAN single point with density of states (12 atoms, 294 k-points, 1,584-point k-mesh for the density of states): 2.0 min on 16 vCPUs (AMD EPYC)."]}}